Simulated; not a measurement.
{"formula": "SnBSe3", "space_group": "P1", "property": "phonon spectrum", "method": {"name": "harmonic phonons by finite displacements in r²SCAN+rVV10", "program": "The DFT code for the forces and phonopy 4.13 for the interpolation, with our own scripts for the force constants and sums", "known_error": "In our tests of r²SCAN on insulators without moments, the highest optical frequency at Γ, without any longitudinal shift, was typically 1.3% from the measured one (91 crystals) and the entropy at 298 K 1.2% (62), with nine in ten within about 6 and 4%, but one soft polar mode was 30% too low."}, "notes": ["The force constants are from frozen waves at 8 distinct wavevectors, on a superlattice that is at least 12 Å across.", "The LO–TO splitting is from Born charges and ε∞ found by perturbation theory with r²SCAN.", "The optical frequencies at Γ are without the shift of the longitudinal modes.", "The sums over the modes are given whether or not the crystal survives to each temperature, and leave out anharmonicity and thermal expansion.", "An instability between the calculated wavevectors could be missed, as could a weak one to a uniform strain.", "The Debye temperature is that of a Debye spectrum with the same mean frequency, and can lie far from the usual one, which rests on the sound waves.", "Wavevectors q are in the reciprocal axes of the conventional cell.", "The values leave out spin–orbit coupling."], "caution": "Some of these results are doubtful; see the notes after them.", "structure": {"cell": {"a": 6.45, "b": 6.725, "c": 6.816, "alpha": 97.11, "beta": 115.79, "gamma": 105.38}, "sites": [["Sn", "1a", 0, 0, 0], ["Sn", "1a", 0.4693, 0.5742, 0.3275], ["B", "1a", 0.3356, 0.3229, 0.8059], ["B", "1a", 0.8563, 0.3913, 0.7719], ["Se", "1a", 0.0042, 0.6631, 0.6865], ["Se", "1a", 0.4182, 0.654, 0.8976], ["Se", "1a", 0.4679, 0.2164, 0.0933], ["Se", "1a", 0.4722, 0.2446, 0.5972], ["Se", "1a", 0.9563, 0.1648, 0.6336], ["Se", "1a", 0.9803, 0.4548, 0.1128]], "relaxed_in": "r²SCAN+rVV10", "starting_structure": "a calculated one from the Alexandria database"}, "values": {"has_imaginary_modes": false, "highest_frequency_cm-1": 649, "optical_frequencies_at_gamma_cm-1": [48, 59, 72, 77, 89, 104, 112, 117, 119, 137, 144, 160, 163, 170, 182, 188, 205, 208, 217, 228, 241, 534, 544, 558, 585, 618, 645], "highest_longitudinal_frequency_at_gamma_cm-1": 649, "frequencies_at_zone_boundary_cm-1": {"q = (1/2, 0, 1/2)": [19, 38, 44, 56, 58, 78, 82, 91, 108, 116, 119, 129, 135, 147, 164, 177, 181, 186, 190, 198, 209, 220, 222, 226, 534, 559, 570, 599, 601, 615], "q = (0, 1/2, 0)": [22, 33, 44, 53, 59, 73, 84, 91, 98, 112, 117, 123, 143, 152, 164, 167, 177, 182, 187, 200, 206, 217, 226, 241, 534, 542, 563, 584, 619, 645], "q = (0, 1/2, 1/2)": [24, 51, 53, 56, 61, 72, 78, 83, 92, 118, 121, 130, 150, 159, 161, 167, 174, 183, 188, 198, 206, 221, 225, 235, 536, 540, 563, 580, 613, 647], "q = (1/2, 1/2, 1/2)": [27, 41, 48, 62, 70, 76, 85, 92, 108, 115, 123, 128, 138, 156, 167, 178, 182, 183, 189, 198, 208, 216, 222, 223, 534, 557, 571, 596, 602, 613], "q = (1/2, 0, 0)": [28, 37, 44, 53, 66, 69, 83, 90, 104, 108, 118, 124, 134, 148, 156, 176, 178, 186, 193, 203, 217, 217, 226, 229, 532, 565, 570, 592, 604, 616], "q = (0, 0, 1/2)": [28, 39, 41, 48, 62, 70, 83, 91, 98, 116, 118, 128, 145, 147, 160, 166, 176, 184, 188, 203, 210, 221, 228, 236, 536, 543, 559, 582, 615, 649], "q = (1/2, 1/2, 0)": [29, 38, 42, 54, 68, 77, 86, 88, 107, 112, 118, 124, 137, 158, 161, 176, 178, 184, 190, 204, 214, 215, 223, 225, 532, 560, 569, 593, 602, 615]}, "dispersion_cm-1": {"(ζ, 0, 0)": {"ζ = 0": [0, 0, 0, 49, 59, 73, 79, 89, 104, 113, 119, 120, 137, 144, 160, 163, 172, 184, 188, 208, 214, 218, 230, 242, 534, 548, 558, 586, 618, 645], "ζ = 1/4*": [15, 24, 47, 53, 59, 75, 76, 85, 105, 110, 117, 123, 135, 149, 158, 165, 179, 184, 190, 205, 212, 220, 230, 235, 533, 555, 563, 588, 611, 634], "ζ = 1/2": [28, 37, 44, 53, 66, 69, 83, 90, 104, 108, 118, 124, 134, 148, 156, 176, 178, 186, 193, 203, 217, 217, 226, 229, 532, 565, 570, 592, 604, 616]}, "(0, ζ, 0)": {"ζ = 0": [0, 0, 0, 56, 64, 76, 89, 89, 104, 113, 117, 121, 138, 146, 160, 164, 170, 184, 190, 206, 209, 217, 229, 241, 535, 544, 561, 585, 618, 646], "ζ = 1/4*": [8, 21, 35, 53, 63, 77, 84, 91, 101, 113, 117, 121, 141, 150, 161, 165, 173, 183, 189, 205, 206, 217, 227, 241, 535, 543, 562, 585, 619, 645], "ζ = 1/2": [22, 33, 44, 53, 59, 73, 84, 91, 98, 112, 117, 123, 143, 152, 164, 167, 177, 182, 187, 200, 206, 217, 226, 241, 534, 542, 563, 584, 619, 645]}, "(0, 0, ζ)": {"ζ = 0": [0, 0, 0, 48, 59, 73, 86, 90, 105, 116, 119, 125, 139, 144, 160, 163, 171, 184, 188, 207, 215, 217, 230, 242, 534, 544, 559, 586, 619, 648], "ζ = 1/4*": [15, 26, 36, 48, 60, 71, 82, 90, 104, 116, 118, 127, 141, 146, 160, 164, 173, 185, 188, 205, 212, 219, 229, 239, 535, 544, 559, 584, 617, 648], "ζ = 1/2": [28, 39, 41, 48, 62, 70, 83, 91, 98, 116, 118, 128, 145, 147, 160, 166, 176, 184, 188, 203, 210, 221, 228, 236, 536, 543, 559, 582, 615, 649]}}, "density_of_states": {"bin_width_cm-1": 40, "percent_of_modes": [6, 14, 15, 12, 17, 15, 0, 0, 0, 0, 0, 0, 0, 7, 7, 5, 1]}, "mean_frequency_cm-1": 222, "mean_frequency_by_element_cm-1": {"Sn": 93, "B": 555, "Se": 155}, "debye_temperature_of_the_mean_frequency_K": 427, "widest_gap_cm-1": 290, "branch_groups": [{"branches": 24, "range_cm-1": [0, 242], "kinetic_energy_percent": {"Se": 74, "Sn": 25}}, {"branches": 3, "range_cm-1": [532, 571], "kinetic_energy_percent": {"B": 94}}, {"branches": 3, "range_cm-1": [580, 649], "kinetic_energy_percent": {"B": 95}}], "zero_point_energy_meV_per_atom": 41.4, "vibrational_free_energy_meV_per_atom": {"50 K": 40, "100 K": 35, "200 K": 15, "298 K": -15, "600 K": -148, "1000 K": -383}, "vibrational_entropy_J_per_K_mol_atoms": {"50 K": 5.5, "100 K": 13.4, "200 K": 25.3, "298 K": 33.6, "600 K": 49.8, "1000 K": 62.2}, "isochoric_heat_capacity_J_per_K_mol_atoms": {"50 K": 8.1, "100 K": 14.6, "200 K": 19.6, "298 K": 21.8, "600 K": 24.0, "1000 K": 24.6}, "isochoric_specific_heat_at_298_K_J_per_g_K": 0.298, "mean_on_site_force_constant_N_per_m": {"Sn": 81, "B": 204, "Se": 143}, "rms_displacement_along_one_axis_at_298_K_Å": null, "rms_displacement_along_one_axis_at_0_K_Å": null, "rms_displacement_by_axis_at_298_K_Å": null}, "ground_state": {"method": "r²SCAN+rVV10", "program": "dft", "energy_above_hull_meV_per_atom": 121, "magnetic_order": "none"}, "notes_on_the_results": {"notes": ["No mode is imaginary at the wavevectors that were calculated. Between them the interpolation dips to 7i cm⁻¹ in a few modes, which is probably its own error. Calculated directly at q = (1/5, 0, −1/5), where it gave 7i, the lowest mode is 11 cm⁻¹.", "The zone's boundary is listed only where a wave doubles the cell. The softest mode there has 58% of its kinetic energy on Se and 40% on Sn, and moves the atoms mostly along b. Se moves furthest.", "The displacements are unsettled and may be far off, and the sums at 50 to 200 K are less sure than the rest, since they rest on the longest waves, which the interpolation makes too soft.", "The dispersion's lines are in the reciprocal axes of the conventional cell, and run from Γ up to the wave that doubles the primitive cell. A point with * is interpolated, which is least sure for the lowest branches, and can make a real mode imaginary. At ζ = 0 the longitudinal modes have their shift for that direction. Here the interpolation may well make the lowest modes too soft.", "The remaining notes are on the crystal's structure and ground state.", "At its size, the gap in r²SCAN+rVV10 is typically 20 to 40% too narrow, by our tests, and can be under half the real one."]}, "run_times": {"this_property": ["r²SCAN+rVV10 single point, 311 runs: from 16 s (10 atoms, 288 k-points) to 4.6 min (50 atoms, 60 k-points) on 16 vCPUs, summing to 6.7 h.", "r²SCAN DFPT permittivity and Born charges with their ground state (10 atoms, 100 k-points, further k-points of its own for the field's response): 2.0 min on 16 vCPUs (Intel Xeon).", "phonopy, phonon spectrum and thermal properties from given force constants (10 atoms): 4 s on 4 vCPUs (Intel Xeon).", "phonopy, phonon density of states from given force constants (10 atoms): 2 s on 4 vCPUs (Intel Xeon).", "phonopy, phonon dispersion from given force constants (10 atoms): 2 s on 4 vCPUs (Intel Xeon).", "Together these used 109 vCPU-hours."]}}